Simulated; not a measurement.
{"formula": "Ca2Bi2Se5", "space_group": "P-3m1", "property": "point defect", "of": {"defect": "Se on Bi's site"}, "method": {"name": "HSE06 supercell at one k-point, with the atoms held where r²SCAN+rVV10 left them after a search in PBEsol, and corrected for its size", "program": "VASP 6.6.1, with our DFT code for the band gap and the permittivities, and pydefect 0.10.1 for the correction"}, "notes": ["Charges from +1 to −1 were calculated, in a supercell of 63 atoms whose images lie 11.0 Å apart. There, at one mean-value k-point, away from Γ, VASP relaxed twelve defect structures with PBEsol, and then, with r²SCAN+rVV10, the best at each charge that the defect held. A relaxation stops, often at its first step in the second functional, once it is predicted to gain under 4 meV more in the first or 8 meV in the second, and that gain is counted. One that runs out of steps may have up to 50 meV left. The size correction (after Kumagai and Oba) uses a static permittivity of 12 to 37 by axis.", "Only the nearest neighbours are listed, so longer bonds may be left out.", "The remaining notes are on the crystal's structure and ground state.", "The ground state's two gaps alone don't show whether spin–orbit coupling has inverted the bands.", "Without spin–orbit coupling, the gap in r²SCAN+rVV10 of a compound of Pb, Bi or Po can be far wider than the real one, as it is in PbTe and Bi₂Te₃.", "With spin–orbit coupling a gap in r²SCAN+rVV10 is usually too narrow, unless the bands are inverted, so it needn't be nearer the real one than the gap without."], "structure": {"cell": {"a": 4.163, "c": 16.638}, "sites": [["Ca", "2d", "1/3", "2/3", 0.1027], ["Bi", "2c", 0, 0, 0.3227], ["Se", "1a", 0, 0, 0], ["Se", "2d", "1/3", "2/3", 0.4147], ["Se", "2d", "1/3", "2/3", 0.7955]], "relaxed_in": "r²SCAN+rVV10", "starting_structure": "a calculated one, made by putting other elements into a structure from the Materials Project or the Crystallography Open Database and relaxing it with the learned potential PET-OMat"}, "values": {"host_band_gap_eV": 1.44, "stable_charges": [1, -1], "further_charges_may_be_stable": true, "transition_levels": [{"charges": "+1/-1", "above_valence_band_eV": 0.66, "below_conduction_band_eV": 0.78}]}, "ground_state": {"method": "r²SCAN+rVV10", "program": "our DFT code", "energy_above_hull_meV_per_atom": 15, "magnetic_order": "none"}, "notes_on_the_results": {"notes": ["VASP then ran HSE06 on four of the defect's structures and on the perfect cell, with the atoms held. Those are the states that were stable in r²SCAN or might become so, and the hybrid hasn't tested any other charge. The valence-band top is the perfect cell's highest level, moved by r²SCAN's step from its k-point to the true top, and the gap of 1.4 eV is HSE06's by our DFT code. These values leave out spin–orbit coupling, which narrows the ground state's gap by 0.69 eV.", "As the Fermi level rises through the gap, the defect's charge goes from +1 to −1. (+1/−1) lies 0.66 eV above the valence-band top and 0.78 eV below the conduction-band bottom. It takes more than one electron at once, but there the charge 0 lies 0.01 eV higher, so near that a negative U isn't shown.", "Counting from the valence-band top, the study from r²SCAN+rVV10's energies, in the same gap, has (+1/−1) at 0.58 eV.", "At a charge of +1, it has 6 Se at 2.46 to 3.19 Å, where Bi had 6 Se at 2.85 to 3.11 Å. At a charge of −1, it has 3 Se at 2.55 to 2.60 Å, where Bi had 6 Se at 2.85 to 3.11 Å (of which 3 Se are now 4.13 Å away), and lies 1.3 Å off the site."], "on_the_method": {"known_error": "This sort of defect wasn't checked systematically, but donors' levels deeper than 0.1 eV were 0.3 eV from measured ones on average, and anion vacancies' 0.5 eV."}}, "run_times": {"this_property": ["Our DFT code, r²SCAN single point, 2 runs (9 atoms): 6 s (36 k-points) and 13 s (225 k-points) on 4 vCPUs (AMD EPYC).", "Our DFT code, r²SCAN single point with band energies, 2 runs (9 atoms, 36 k-points): 7 s (bands at 5 k-points) and 18 s (bands at 59 k-points) on 4 vCPUs (AMD EPYC).", "Our DFT code, HSE06 single point (9 atoms, 98 k-points): 47 s on 16 vCPUs (AMD EPYC).", "Our DFT code, r²SCAN single point with band energies (9 atoms, 98 k-points, bands at 4 k-points): 9 s on 4 vCPUs (AMD EPYC).", "Our DFT code, r²SCAN DFPT Γ-point phonons, permittivity and Born charges with their ground state (9 atoms, 144 k-points, further k-points of its own for the field's response): 55 s on 16 vCPUs (AMD EPYC).", "pydefect, finite-size charge corrections, 19 runs: 2 to 4 s each on 4 vCPUs (AMD EPYC), summing to 52 s.", "Its runs, timed or not, include those on the perfect crystal, and the semilocal search for the defect's structures."]}}